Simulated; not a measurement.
{"formula": "Mn2HfTiO6", "space_group": "R3", "property": "band gap and magnetic moments under pressure", "method": {"name": "r²SCAN+U (U = 1.7 eV on Mn and 1.4 eV on Ti), from cells of slightly less and more volume with the shape and atoms relaxed, at 0 K", "program": "dft", "known_error": "In our tests of r²SCAN on nine mostly stiff crystals without moments, the gap's dE/d ln V was on average 1.0 eV from the measured one and its dE/dP 7 meV per GPa, though a soft crystal's error per GPa can be many times that, and those tests say nothing of a magnet's slopes."}, "notes": ["The slopes leave out spin–orbit coupling, which can change them.", "The remaining notes are on the crystal's structure and ground state.", "In our tests on oxides of divalent Mn or Ni, the gap in r²SCAN with a U was mostly too narrow, by up to 1.8 eV.", "r²SCAN+U can choose the wrong magnetic order, or give one to a crystal that really has none."], "values": {"gap_slope_with_pressure_meV_per_GPa": -10.1, "gap_slope_with_log_volume_eV": 1.86, "least_direct_gap_slope_with_log_volume_eV": 1.97, "log_moment_slope_with_log_volume": 0.09, "hydrostatic_bulk_modulus_GPa": 185}, "structure": {"cell": {"a": 5.298, "c": 14.039}, "sites": [["Mn", "3a", 0, 0, 0], ["Mn", "3a", 0, 0, 0.4982], ["Hf", "3a", 0, 0, 0.7177], ["Ti", "3a", 0, 0, 0.2178], ["O", "9b", 0.0483, 0.3365, 0.2829], ["O", "9b", 0.0561, 0.6976, 0.7864]], "relaxed_in": "r²SCAN+U (U = 1.7 eV on Mn and 1.4 eV on Ti)", "starting_structure": "a calculated one from the Alexandria database"}, "ground_state": {"method": "r²SCAN+U", "program": "dft", "energy_above_hull_meV_per_atom": 36, "band_gap_eV": 2.56, "band_gap_with_spin_orbit_eV": 2.56, "magnetic_order": "ferrimagnetic"}, "notes_on_the_results": {"notes": ["With 2% less and more volume (steps of 0.02 in ln V), and the shape and atoms relaxed, in the same magnetic order, the pressure changes by +3.88 and −3.51 GPa, which is a bulk modulus of 185 GPa. Each 1% of volume changes a by 0.27% and c by 0.46%.", "The r²SCAN+U gap changes by −34 meV when squeezed and by +40 meV when stretched, so dE/d ln V is 1.86 eV and dE/dP is −10.1 meV per GPa.", "The least direct gap changes by −37 meV when squeezed and by +41 meV when stretched, so its dE/d ln V is 1.97 eV and its dE/dP is −10.7 meV per GPa.", "The integral of the spin density's size, which is 0.97 μB per atom, changes by −0.20% when squeezed and by +0.18% when stretched, so d ln m/d ln V is 0.09.", "The remaining notes are on the crystal's structure and ground state.", "Its opposed Mn moments are equal, as in an antiferromagnet, and it counts as ferrimagnetic only because no symmetry relates their sites."]}, "run_times": {"this_property": ["r²SCAN+U relaxation in a fixed cell, 5 runs (10 atoms, 7×7×7 k-mesh, spin-polarised): from 15 s (1 step) to 31 s (3 steps) on 16 vCPUs (AMD EPYC), summing to 2.2 min.", "r²SCAN+U single point with band energies, 3 runs (10 atoms, 7×7×7 k-mesh, bands at 55 k-points, spin-polarised): 11 to 13 s each on 16 vCPUs (AMD EPYC), summing to 36 s.", "Together these used 44 vCPU-minutes."]}}